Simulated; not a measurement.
{"formula": "La4GeAsSe2", "space_group": "P2/m", "property": "relaxed structure and formation energy", "method": {"name": "r²SCAN+rVV10", "program": "dft"}, "notes": ["A learned potential took the relaxation's first steps, and DFT finished it. No distortion of lower symmetry was looked for, except any that an order of spins or orbitals brings, so the crystal may be unstable against one.", "The hull is built from a list of measured and predicted phases of these elements, in the same method. Most of those were relaxed by a learned potential and then loosely by DFT, which in a few left the potential's cell as it was.", "The states at the Fermi level are averaged over about 0.1 eV.", "A label such as La1 counts that element's sites, in the structure's order.", "Our list of phases has no other structure of this formula, so none was compared."], "structure": {"cell": {"a": 7.547, "b": 4.36, "c": 7.55, "beta": 109.51}, "sites": [["La", "2m", 0.2399, 0, 0.7487], ["La", "2n", 0.2407, 0.5, 0.2455], ["Ge", "1a", 0, 0, 0], ["As", "1f", 0, 0.5, 0.5], ["Se", "1e", 0.5, 0.5, 0], ["Se", "1g", 0.5, 0, 0.5]], "relaxed_in": "r²SCAN+rVV10", "before_relaxation": {"source": "a calculated one from the Alexandria database", "space_group": "P2/m", "cell": {"a": 7.565, "b": 4.375, "c": 7.573, "beta": 109.48}, "sites": [["La", "2m", 0.2405, 0, 0.7483], ["La", "2n", 0.2413, 0.5, 0.2458], ["Ge", "1a", 0, 0, 0], ["As", "1f", 0, 0.5, 0.5], ["Se", "1e", 0.5, 0.5, 0], ["Se", "1g", 0.5, 0, 0.5]]}}, "values": {"formation_energy_eV_per_atom": -1.909, "energy_above_hull_meV_per_atom": 2, "cohesive_energy_eV_per_atom": 5.59, "band_gap_eV": 0.0, "states_at_fermi_level_per_eV_per_atom": 0.27, "unenhanced_sommerfeld_coefficient_mJ_per_K2_per_mol_of_atoms": 0.64, "density_g_per_cm3": 6.11, "volume_Å3_per_atom": 29.27, "magnetic_order": "none", "dimensions_of_bonding": 3, "is_polar": false, "nearest_neighbours_Å": {"La–Ge": 3.03, "La–As": 3.05, "La–Se": 3.11}, "neighbours": {"La1": "1 Ge at 3.03 Å, 2 As at 3.05 Å and 3 Se (2 at 3.12 and 1 at 3.14 Å)", "La2": "2 Ge at 3.04 Å, 1 As at 3.05 Å and 3 Se (1 at 3.11 and 2 at 3.12 Å)", "Ge": "6 La (2 at 3.03 and 4 at 3.04 Å) [octahedron]", "As": "6 La at 3.05 Å", "Se1": "6 La (2 at 3.11 and 4 at 3.12 Å)", "Se2": "6 La (4 at 3.12 and 2 at 3.14 Å)"}, "lowest_mixture_of_other_formulas": [{"formula": "La3GeSe2", "space_group": "Immm", "share_of_atoms": 0.675, "formation_energy_eV_per_atom": -1.928, "structure_is_from": "OQMD"}, {"formula": "La6As5Se", "space_group": "C2/m", "share_of_atoms": 0.3, "formation_energy_eV_per_atom": -1.95, "structure_is_from": "Alexandria"}, {"formula": "LaGe", "space_group": "Cmcm", "share_of_atoms": 0.025, "formation_energy_eV_per_atom": -0.961, "structure_is_from": "the Materials Project"}], "energy_above_that_mixture_meV_per_atom": 2}, "notes_on_the_results": {"notes": ["Through its 2 As and 3 Se, La1 shares edges with 8 La, and corners with 9 La (La–As/Se–La 88 to 180°). Through its 1 As and 3 Se, La2 shares edges with 5 La, and corners with 10 La (La–As/Se–La 88 to 180°). That count leaves out Ge.", "The formation energy is relative to double hcp La, diamond Ge, grey As and trigonal Se.", "The relaxed crystal is itself among the listed phases, one from Alexandria.", "No lower state came from starting with parallel spins."], "on_the_method": {"known_error": "On compounds with a large volume per atom in our tests, it missed measured formation enthalpies by 0.06 eV per atom and volumes by 1.7% on average. Its competing phases and elements may have used any of our builds. Put on one zero, their energies agreed within 0.13 meV per atom in nine of ten, but about one magnetic run in fifty ended in another state."}}, "run_times": {"relaxation_and_ground_state": ["The learned potential PET-MAD, first guess at the structure, which DFT may not use (8 atoms): 13 s on 4 vCPUs (AMD EPYC).", "r²SCAN+rVV10 single point, 2 runs (8 atoms): 15 s (48 k-points, spin-polarised) and 15 s (128 k-points, light settings) on 4 vCPUs (AMD EPYC).", "r²SCAN+rVV10 single point, 3 runs (8 atoms): from 8 s (128 k-points, spin-polarised, light settings) to 12 s (384 k-points) on 16 vCPUs (AMD EPYC), summing to 30 s.", "r²SCAN+rVV10 relaxation (8 atoms, 168 k-points, 5 steps): 15 s on 16 vCPUs (AMD EPYC).", "r²SCAN+rVV10 single point with band energies (8 atoms, 210 k-points, bands at 269 k-points): 15 s on 16 vCPUs (AMD EPYC).", "Together these used 19 vCPU-minutes."]}}